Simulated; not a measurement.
{"stack_from_the_bottom_up": "RuAl(110) | about 12 C atoms per nm² | RuAl(110)", "subject": "The electrical resistance and the adhesion of a join that holds foreign atoms, such as an etch, a precursor or the air leaves, as at the floor of a via in a chip's wiring.", "series": ["Conductors on both sides of about 12 C atoms per nm² (what changes is the conductor)", "C between two crystals of RuAl(110) (what changes is its amount)", "About 12 foreign atoms per nm² between two crystals of RuAl(110) (what changes is their element)"], "method": {"structure": "Plane-wave PAW r²SCAN in our DFT code, at 0 K, with a smooth cutoff centred on 450 eV and no spin–orbit coupling. The slab has 114 atoms and 63 Å², with vacuum beyond it and a dipole correction. Its crystals share one plane lattice, at which each bulk was relaxed along the normal. Each lead's outer planes keep that bulk's spacing, and the upper ones move as one block. The rest was relaxed with 12 k-points in the plane and 0.2 eV of Gaussian smearing, without spin.", "search": "The learned potentials PET-MAD-XS and PET-MAD proposed forms, in 2,430 relaxations and short anneals. Those varied each crystal's translation and twin, the foreign atoms' places, those of a compound's unlike atoms, and the number of each lead's atoms at its face (by whole formula units), which come from or go to its bulk. The first, independent searches ended 0.10, 0.15, 0.25 and 0.25 J/m² over PET-MAD's lowest, and others went on from their forms, so a lower one may well exist. r²SCAN relaxed 13 forms, and the lowest that kept both leads' crystals whole is given, whose start PET-MAD had put 0.14 J/m² over its own. The faces, their orientation and the repeat were chosen, and the foreign atoms were kept at the join and from forming a gas's molecules, so their loss wasn't tried.", "resistance": "Landauer transmission at zero bias between two semi-infinite perfect crystals, from plane-wave PAW DFT in our DFT code, in r²SCAN, PBEsol and LAK (the meta-GGA of Lebeda, Aschebrock and Kümmel), all on one structure. The junction's potential comes from a slab of 214 atoms, with about 15 Å or more of each crystal, k-points that span 38 Å or more, a Gaussian smearing of 0.1 eV and no search for lower electronic states. Each crystal's potential comes from a bulk run of its own. The plane waves fade out smoothly around 450 eV in r²SCAN, 390 eV in PBEsol and 570 eV in LAK. The conductance per area, G, is averaged over the electrons' energies at 300 K, with the atoms at rest, and is summed over 86 inequivalent k-points in r²SCAN, on a fixed mesh of 14×12. With G₁ and G₂ the perfect crystals' ballistic conductances, the specific resistance is 1/G − (1/G₁ + 1/G₂)/2, a formula that takes the arriving electrons' directions to be randomised. 1 fΩ m² is 10⁻¹⁵ Ω m².", "adhesion": "The work of separation is the least that was found for a cut at the join, with the foreign atoms free to take any place on either face, so a fast crack may need more. The leads' atoms only relax after each such move, though that can rebuild a face. None comes from or goes to the bulk on parting, so the faces keep any vacancies of the join. The potentials relaxed 1,648 partings, and r²SCAN their best 6. Those came from two independent searches, whose works differed by 0.10 J/m² (3.0%). They tried other places for the foreign atoms only in cuts that ran among them or within about a plane of the nearest, though then from any depth, and only relaxed the other cuts. Each half keeps the stack's plane lattice, and was shaken and relaxed by r²SCAN, with no other search for reconstructions. The energies are single points with 26 k-points and 0.15 eV of smearing, extrapolated to none, each with a search for lower electronic states, which tries other magnetic orders in r²SCAN only. PBEsol and RPBE use r²SCAN's structures, scaled evenly to their own mean volume of the two leads."}, "checks_and_errors": {"resistance": "This method missed its lab check. On sharp joins of 27 pairs of elemental metals, the main method differed from the resistances measured in cold, mostly sputtered multilayers by a factor of 1.8 on average, with 16 too high, and several off by over threefold. A magnet counted by a quarter of the sum of its two spins' resistances. Without the 4 pairs that mix most in those samples the mean factor was 1.6. Where two pairs' measurements differ by over 75%, it ordered them rightly 83% of the time. Through a layer of h-BN it was many orders of magnitude under the one measurement, whose transferred sheet may not have been in clean contact. We found no usable measurement for a conducting liner, a residue or a compound's join. As a second code, SIESTA with TBtrans repeated 88 of our smaller junctions in PBEsol, on the same structures and by the same formula. Of those, 53 had a liner or residue, and 81 were drawn at random. It gave no result on 2 more. It hadn't finished 2 more. Our DFT code's whole resistance differed from SIESTA's by a median 1.9%, and by at most 17%.", "adhesion": "Works of adhesion missed our lab check, on 12 similar pairs, nearly all with Cu. Clean cells at 0 K differed from the measurements, most of which were made hot, by 99% of their size on average (10 too high).", "our_tests_of_these_stacks": "In 12 stacks, longer leads with refined k-points moved the resistance by under 4%, but by 9% through graphene. In eight, denser k-points moved the work by under 1%. The structure is far less sure. Nearly tied forms have differed twofold in resistance. In ten such joins a repeat of 1.6 to 2 times the area, with nearly the same amount, changed the resistance by a median 11% and by up to 33%. It changed the work by a median 11% and by up to 43%, except that the weakest join's doubled. Those changes include any misses of the searches. In 12 drawn at random, a search of twice the effort from another seed ended over 0.01 J/m² lower twice and higher twice, by up to 0.09 J/m² (about 4% of a typical work). ", "limits": "A join with foreign atoms is in the lowest form that was found with the conductors' faces free to rearrange, and not as a process would leave it. Leads of one conductor are aligned or twinned, so their clean join has no ordinary grain boundary and little or no resistance, whereas two conductors' has its own. The repeat is too small for wide islands. Semilocal functionals can make an oxide or a halide conduct too well."}, "layers_in_r²SCAN": {"lower RuAl": {"crystal": "CsCl type", "surface_cells": 5, "principal_strains_in_the_plane_percent": [0.0, 0.0], "strain_along_the_normal_percent": 0.0}, "C": {"atoms": {"C": 8}, "atoms_per_nm2": 12.7, "range_of_their_heights_A": 1.43}, "upper RuAl": {"crystal": "CsCl type", "surface_cells": 5, "principal_strains_in_the_plane_percent": [0.0, 0.0], "strain_along_the_normal_percent": 0.0, "least_angle_between_its_closest_rows_and_those_of_the_crystal_below_deg": 0}, "the_conductor's_atoms_at_the_join_beyond_two_perfect_faces": 6}, "resistance": {"by_method": {"r²SCAN": {"specific_resistance_fOhm_m2": 2.74, "conductance_per_fOhm_m2": 0.288, "perfect_crystal's_ballistic_conductance_per_fOhm_m2": 1.36, "percent_of_channels_reflected": 78.8, "change_in_the_resistance_on_every_other_k_point_percent": -0.5}, "PBEsol": {"specific_resistance_fOhm_m2": 2.61, "conductance_per_fOhm_m2": 0.2989, "perfect_crystal's_ballistic_conductance_per_fOhm_m2": 1.36, "percent_of_channels_reflected": 78.1, "change_in_the_resistance_on_every_other_k_point_percent": -0.2}, "LAK": {"specific_resistance_fOhm_m2": 2.85, "conductance_per_fOhm_m2": 0.2788, "perfect_crystal's_ballistic_conductance_per_fOhm_m2": 1.35, "percent_of_channels_reflected": 79.4, "change_in_the_resistance_on_every_other_k_point_percent": -0.4}}, "range_across_methods_as_percent_of_their_mean": 8.6, "what_it_adds_to_a_via_of_10_by_10_nm_in_r²SCAN_ohm": 27.4}, "adhesion": {"the weakest cut": {"work_of_separation_J_m2": {"r²SCAN": 3.38, "PBEsol": 3.71, "RPBE": 2.67}, "C_atoms_on_each_half": {"lower": 2, "upper": 6}, "outer_layers_of_each_relaxed_half_ending_at_its_face": {"lower": "5 Al + 5 Ru / 5 Al + 5 Ru / 2 C", "upper": "5 Al + 5 Ru / 4 C + 3 Al + 3 Ru (over 0.7 Å) / 2 C"}, "work_functions_of_the_parted_faces_in_r²SCAN_eV": {"lower half": 5.29, "upper half": 4.99}}}, "other_low_forms": [{"r²SCAN_energy_over_the_given_form_J_m2": 0.014, "the_conductor's_atoms_at_the_join_beyond_two_perfect_faces": 4, "r²SCAN_specific_resistance_fOhm_m2": 2.28}, {"r²SCAN_energy_over_the_given_form_J_m2": 0.024, "r²SCAN_specific_resistance_fOhm_m2": 2.72}], "with_copper_for_comparison": {"Cu(111) | about 12 C atoms per nm² | Cu(111)": {"specific_resistance_fOhm_m2": {"r²SCAN": 0.828, "PBEsol": 0.806, "LAK": 0.855}, "work_of_separation_J_m2": {"r²SCAN": 2.26, "PBEsol": 2.6, "RPBE": 1.45}, "notes": ["On parting, 10 Cu of the leads moved by over 1 Å (up to 2.8), and the work includes whatever that rebuilding gains."]}}, "bonds_and_charges_in_r²SCAN": {"C": {"its_atoms": {"C": {"atoms": 8, "mean_bader_charge_e": -0.89, "mean_hirshfeld_moment_muB": 0.0}}, "their_neighbours": {"C-C": {"shortest_A": 1.39, "within_1.82_A": {"for_each_atom": 1.0, "mean_A": 1.41}}, "C-Al": {"shortest_A": 2.09, "within_2.36_A": {"for_each_atom": 1.5, "mean_A": 2.2}}, "C-Ru": {"shortest_A": 2.02, "within_2.65_A": {"for_each_atom": 3.2, "mean_A": 2.14}}}, "the_leads'_atoms_within_its_range_of_heights": {"Al": {"atoms": 3, "mean_bader_charge_e": 2.04, "mean_hirshfeld_moment_muB": 0.0}, "Ru": {"atoms": 3, "mean_bader_charge_e": -0.84, "mean_hirshfeld_moment_muB": 0.0}}, "the_leads'_atoms_that_it_touches_beyond_that_range": {"Al": {"atoms": 7, "mean_bader_charge_e": 2.15, "mean_hirshfeld_moment_muB": 0.0}, "Ru": {"atoms": 10, "mean_bader_charge_e": -1.44, "mean_hirshfeld_moment_muB": 0.0}}}, "the leads' deeper relaxed planes": {"lower RuAl": {"Al": {"atoms": 10, "mean_bader_charge_e": 2.1, "mean_hirshfeld_moment_muB": 0.0}, "Ru": {"atoms": 10, "mean_bader_charge_e": -2.26, "mean_hirshfeld_moment_muB": -0.01}}, "upper RuAl": {"Ru": {"atoms": 10, "mean_bader_charge_e": -2.28, "mean_hirshfeld_moment_muB": 0.0}, "Al": {"atoms": 10, "mean_bader_charge_e": 2.1, "mean_hirshfeld_moment_muB": 0.0}}}, "net_bader_charge_e_per_nm2": {"C": -11.3}}, "notes": ["From the bottom up, the repeat's layers of atoms around the C are 5 Al + 5 Ru / 5 Al + 5 Ru / 3 C / 3 Al + 3 Ru + 1 C / 4 C / 5 Al + 5 Ru / 5 Al + 5 Ru, with 2.1, 1.5, 0.7, 0.7, 1.5 and 2.1 Å between their mean heights. Those foreign atoms have 4 bonds to each other. The plane there that the fewest bonds between the leads' atoms cross has 57% as many as in the lower crystal, counting a bond as fading from 2.66 to 2.97 Å.", "On parting, 2 Al of the leads moved by over 1 Å (up to 2.2), and the work includes whatever that rebuilding gains.", "r²SCAN found moments of up to 0.3 μB in the stack, 0.4 μB in the lower half and 0.4 μB in the upper half, counting the slab's far faces. The other methods' single points lost them, so those moments may be an artefact of r²SCAN."], "structure": {"about": "The relaxed slab. Its first 20 atoms and its next 20 are perfect crystal, which the lower and the upper lead continue.", "cell_A": [[7.3069, 0.0, 0.0], [2.4356, 8.6113, 0.0], [0.0, 0.0, 35.0]], "atoms_A": [["Al", 7.307, 2.583, 8.609], ["Al", 2.436, 6.028, 8.609], ["Al", 2.436, 0.861, 8.609], ["Al", 4.871, 4.306, 8.609], ["Al", 7.307, 7.75, 8.609], ["Ru", 4.871, 1.722, 8.609], ["Ru", 7.307, 5.167, 8.609], ["Ru", 0.0, 0.0, 8.609], ["Ru", 2.436, 3.445, 8.609], ["Ru", 4.871, 6.889, 8.609], ["Al", 6.089, 0.861, 6.5], ["Al", 1.218, 4.306, 6.5], ["Al", 3.653, 7.75, 6.5], ["Al", 3.653, 2.583, 6.5], ["Al", 6.089, 6.028, 6.5], ["Ru", 3.653, 0.0, 6.5], ["Ru", 6.089, 3.445, 6.5], ["Ru", 8.525, 6.889, 6.5], ["Ru", 1.218, 1.722, 6.5], ["Ru", 3.653, 5.167, 6.5], ["Ru", 7.302, 5.111, 25.63], ["Ru", 2.431, 8.555, 25.63], ["Ru", 2.431, 3.388, 25.63], ["Ru", 4.866, 6.833, 25.63], ["Ru", 4.866, 1.666, 25.63], ["Al", 2.431, 5.972, 25.63], ["Al", 2.431, 0.805, 25.63], ["Al", 4.866, 4.25, 25.63], ["Al", 7.302, 7.694, 25.63], ["Al", 7.302, 2.527, 25.63], ["Ru", 8.52, 6.833, 27.739], ["Ru", 1.213, 1.666, 27.739], ["Ru", 3.649, 5.111, 27.739], ["Ru", 6.084, 8.555, 27.739], ["Ru", 6.084, 3.388, 27.739], ["Al", 3.649, 7.694, 27.739], ["Al", 3.649, 2.527, 27.739], ["Al", 6.084, 5.972, 27.739], ["Al", 6.084, 0.805, 27.739], ["Al", 1.213, 4.25, 27.739], ["Al", 3.645, 7.703, 14.811], ["Al", 3.663, 2.683, 14.835], ["Al", 6.078, 6.012, 14.799], ["Al", 6.152, 0.948, 14.894], ["Al", 8.477, 4.226, 14.883], ["Ru", 8.467, 6.914, 15.078], ["Ru", 1.317, 1.655, 15.103], ["Ru", 3.546, 5.24, 14.985], ["Ru", 3.702, 0.002, 15.04], ["Ru", 6.067, 3.484, 15.085], ["Al", 2.431, 6.032, 12.784], ["Al", 2.43, 0.871, 12.813], ["Al", 4.885, 4.301, 12.813], ["Al", 7.308, 7.753, 12.782], ["Al", 7.308, 2.574, 12.835], ["Ru", 7.325, 5.165, 12.825], ["Ru", 7.298, 0.003, 12.84], ["Ru", 2.42, 3.435, 12.819], ["Ru", 4.872, 6.896, 12.808], ["Ru", 4.881, 1.728, 12.857], ["Al", 1.216, 4.307, 10.702], ["Al", 3.649, 7.754, 10.707], ["Al", 3.66, 2.58, 10.714], ["Al", 6.094, 6.023, 10.706], ["Al", 6.084, 0.866, 10.717], ["Ru", 6.093, 3.44, 10.706], ["Ru", 8.526, 6.892, 10.697], ["Ru", 1.213, 1.72, 10.709], ["Ru", 3.654, 5.161, 10.703], ["Ru", 3.651, 0.005, 10.702], ["Ru", 6.142, 8.588, 19.192], ["Ru", 6.049, 3.426, 19.198], ["Ru", 8.502, 6.869, 19.145], ["Ru", 1.299, 1.617, 19.153], ["Ru", 3.619, 5.146, 19.15], ["Al", 6.152, 0.891, 19.369], ["Al", 1.184, 4.185, 19.354], ["Al", 3.657, 7.656, 19.407], ["Al", 3.637, 2.552, 19.477], ["Al", 6.109, 5.992, 19.393], ["Ru", 4.88, 1.666, 21.412], ["Ru", 7.315, 5.106, 21.391], ["Ru", 2.426, 8.55, 21.396], ["Ru", 2.417, 3.393, 21.425], ["Ru", 4.863, 6.824, 21.392], ["Al", 7.304, 2.519, 21.414], ["Al", 2.42, 5.974, 21.458], ["Al", 2.422, 0.807, 21.436], ["Al", 4.87, 4.249, 21.449], ["Al", 7.301, 7.694, 21.457], ["Ru", 6.089, 3.385, 23.537], ["Ru", 8.521, 6.833, 23.539], ["Ru", 1.208, 1.666, 23.531], ["Ru", 3.646, 5.108, 23.539], ["Ru", 6.08, 8.555, 23.534], ["Al", 1.205, 4.256, 23.536], ["Al", 3.649, 7.695, 23.525], ["Al", 3.652, 2.525, 23.533], ["Al", 6.088, 5.969, 23.524], ["Al", 6.085, 0.803, 23.53], ["C", 7.645, 8.164, 17.811], ["C", 5.687, 3.732, 17.081], ["C", 2.119, 5.659, 16.395], ["C", 2.034, 0.147, 17.828], ["C", 7.623, 8.16, 16.425], ["C", 2.064, 5.653, 17.79], ["C", 2.04, 0.168, 16.402], ["C", 4.454, 3.753, 17.792], ["Al", 7.391, 2.494, 17.124], ["Ru", 7.265, 5.112, 17.13], ["Al", 3.633, 1.316, 17.113], ["Ru", 2.523, 3.532, 17.141], ["Al", 4.771, 5.814, 17.047], ["Ru", 2.422, 8.566, 17.12]]}, "run_times": ["r²SCAN relaxation of a bulk crystal, in our DFT code (2 atoms): 8 s on 16 vCPUs (AMD EPYC).", "r²SCAN relaxation of the bulk crystals on their common plane lattice, in our DFT code (2 atoms): 12 s on 16 vCPUs (AMD EPYC).", "search for the stack's forms with the learned potentials PET-MAD-XS and PET-MAD, 10 runs (108 to 114 atoms): 780 to 2,536 s each on 16 vCPUs (AMD EPYC, Intel Xeon).", "r²SCAN relaxation of the stack, in our DFT code, 13 runs (108 to 114 atoms): 291 to 2,808 s each on 16 vCPUs (AMD EPYC, Intel Xeon).", "r²SCAN single point of a strained bulk crystal, in our DFT code (2 atoms): 20 s on 16 vCPUs (AMD EPYC).", "r²SCAN single point, in our DFT code, 3 runs (112 to 114 atoms): 54 to 67 s each on one H100.", "search for the weakest cut with the learned potentials PET-MAD-XS and PET-MAD, 2 runs (114 atoms): 450 to 493 s each on 16 vCPUs (AMD EPYC, Intel Xeon).", "r²SCAN relaxation of one of the parted halves, in our DFT code, 12 runs (52 to 62 atoms): 53 to 182 s each on 16 vCPUs (AMD EPYC, Intel Xeon).", "r²SCAN single point, in our DFT code, 2 runs (52 to 62 atoms): 874 to 1,089 s each on 16 vCPUs (Intel Xeon, Intel Xeon 6975P-C).", "PBEsol relaxation of a bulk crystal, in our DFT code (2 atoms): 9 s on 16 vCPUs (AMD EPYC).", "PBEsol single point, in our DFT code, 2 runs (52 to 62 atoms): 145 to 273 s each on 16 vCPUs (Intel Xeon).", "RPBE relaxation of a bulk crystal, in our DFT code (2 atoms): 11 s on 16 vCPUs (AMD EPYC).", "RPBE single point, in our DFT code, 2 runs (52 to 62 atoms): 249 to 1,160 s each on 16 vCPUs (AMD EPYC 9755, Intel Xeon).", "PBEsol single point, in our DFT code (114 atoms): 24 s on one H100.", "RPBE single point, in our DFT code (114 atoms): 20 s on one H100.", "r²SCAN transmission in our DFT code, 3 runs (212 to 214 atoms): 68 to 94 s each on one H100.", "PBEsol transmission in our DFT code (214 atoms): 77 s on one H100.", "LAK transmission in our DFT code (214 atoms): 90 s on one H100."]}